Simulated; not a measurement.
{"formula": "GaSe", "space_group": "R3m", "property": "point defect", "of": {"defect": "P on Se's site", "site": ["Se", "3a", 0, 0, 0.4823]}, "method": {"name": "r²SCAN+rVV10 supercell at one k-point, searched from several starting structures in PBEsol, corrected for its size, and set against HSE06's band edges, with the energies of the states that are stable or nearly so from a larger supercell of 128 atoms", "program": "VASP 6.6.1, with our DFT code for the band edges and the permittivity, and pydefect 0.10.1 for the correction", "known_error": "Twenty-four acceptors' levels were 0.26 eV from measured ones on average, and mostly too deep; formation energies were 0.5 eV off for Schottky and Frenkel pairs, nearly all in halides, and a like calculation of neutral oxygen vacancies was 0.8 eV off; those tests had no larger supercell, with which 21 acceptors' error fell from 0.22 to 0.16 eV."}, "notes": ["Only the nearest neighbours are listed, so longer bonds may be left out. An element's sites are numbered in the order in which the structure lists them.", "The remaining notes are on the crystal's structure and ground state.", "The gap in r²SCAN+rVV10 is typically 20 to 30% too narrow, by our tests."], "structure": {"cell": {"a": 3.755, "c": 24.09}, "sites": [["Ga", "3a", 0, 0, 0], ["Ga", "3a", 0, 0, 0.1009], ["Se", "3a", 0, 0, 0.2853], ["Se", "3a", 0, 0, 0.4823]], "relaxed_in": "r²SCAN+rVV10", "starting_structure": "a calculated one from the Materials Project"}, "values": {"host_band_gap_eV": 1.84, "stable_charges": [0, -1], "transition_levels": [{"charges": "0/-1", "above_valence_band_eV": 0.06, "below_conduction_band_eV": 1.78, "kind": "shallow acceptor"}], "formation_energy_with_fermi_level_at_valence_band_top_eV": {"0": 1.46, "-1": 1.52}, "formation_energy_with_fermi_level_in_mid_gap_eV": 0.6, "growth_for_these_energies": {"favours_the_defect": "most", "chemical_potentials_from_elements_at_0_K_eV": {"P": -0.44, "Se": -0.77}, "in_equilibrium_with": ["solid GaP from the Materials Project"]}}, "ground_state": {"method": "r²SCAN+rVV10", "program": "our DFT code", "energy_above_hull_meV_per_atom": 0, "magnetic_order": "none"}, "notes_on_the_results": {"notes": ["Charges from +1 to −1 were calculated, in a supercell of 48 atoms whose images lie 11.2 Å apart. There, at one mean-value k-point, away from Γ, VASP relaxed 14 defect structures with PBEsol, and then, with r²SCAN+rVV10, the best at each charge that the defect held. A relaxation stops, often at its first step in the second functional, once it is predicted to gain under 4 meV more in the first or 8 meV in the second, and that gain is counted. One that runs out of steps may have up to 50 meV left. The size correction (after Kumagai and Oba) uses a static permittivity of 6.1 to 10.4 by axis. Each of two sites of Se had its own search through the charges. The numbers here are for the site Se2, on which the defect costs least in r²SCAN+rVV10, to within 0.05 eV, at a charge of −1.", "Aligned by the mean electrostatic potential, HSE06's valence-band top lies 0.18 eV below r²SCAN+rVV10's, and its conduction-band bottom 0.26 eV above r²SCAN+rVV10's, whose gap is 1.40 eV with the supercell's settings. Unless it is said below, a deep level stays put while those edges move, so its depth changes by that edge's shift.", "With r²SCAN+rVV10, VASP also relaxed the states that are stable or nearly so in a larger supercell, of 128 atoms whose images lie 15.0 Å apart, and corrected them likewise. That changed their energies by +0.03 eV at −1. The results include those changes, while the structures and any other state's energy are the first cell's. Counting from the valence-band top, the first cell alone gave (0/−1) shallow, about 0.061 eV from the valence-band top by a hydrogen-like model.", "The level (0/−1) is shallow: no deeper state of its hole was found by a search that began in PBEsol, and a hydrogen-like model with a calculated band mass of 0.34 free-electron masses binds it by roughly 0.061 eV.", "At a charge of −1, it has 3 Ga at 2.33 Å, where Se had 3 Ga at 2.46 Å.", "The levels on the other site are only for information, and are from r²SCAN+rVV10's energies in the first supercell, counted from HSE06's valence-band top. On Se1 it costs 0.01 eV more in mid-gap, and has (0/−1) shallow, about 0.061 eV from the valence-band top by a hydrogen-like model.", "With the Fermi level less than 0.32 eV below the conduction-band bottom its energy is below zero, so it would form until it had pushed the Fermi level back."]}, "run_times": {"this_property": ["Our DFT code, r²SCAN single point, 2 runs (4 atoms): 5 s (100 k-points) and 12 s (400 k-points) on 4 vCPUs.", "Our DFT code, r²SCAN single point with band energies, 4 runs (4 atoms): from 7 s (100 k-points, bands at 25 k-points) to 11 s (100 k-points, bands at 80 k-points) on 4 vCPUs, summing to 36 s.", "Our DFT code, HSE06 single point with band energies (4 atoms, 196 k-points, bands at 2 k-points): 23 s on 16 vCPUs (AMD EPYC).", "Our DFT code, r²SCAN DFPT Γ-point phonons, permittivity and Born charges with their ground state (4 atoms, 256 k-points, 864-point k-mesh for the density and further k-points of its own for the field's response): 31 s on 16 vCPUs (AMD EPYC).", "pydefect, finite-size charge corrections, 13 runs: 2 to 3 s each on 4 vCPUs, summing to 28 s.", "Its runs, timed or not, include those on the perfect crystal, and any on an element, but not those behind its hull of competing phases."]}}